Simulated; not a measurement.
{"formula": "Sc4RuCu2Al", "space_group": "R-3m", "property": "plasma frequency and Fermi velocity", "method": {"name": "r²SCAN", "program": "The DFT code and BoltzTraP2 26.3.1", "known_error": "In our tests on 28 metals, its plasma frequencies missed the measured ones by 13% in the median and were mostly too high, most of all in the magnets Fe and FeSn, at 1.7 and 2.6 times the measured."}, "notes": ["BoltzTraP2 interpolated the bands from 396 irreducible k-points. The sums over the Fermi surface are at 300 K, without spin–orbit coupling. The plasma frequency is Drude's, unscreened. All electrons are taken to have one mean free path λ, which isn't calculated. Correlations that make electrons heavier are left out."], "structure": {"cell": {"a": 4.618, "c": 22.687}, "sites": [["Sc", "6c", 0, 0, 0.1181], ["Sc", "6c", 0, 0, 0.3697], ["Ru", "3a", 0, 0, 0], ["Cu", "6c", 0, 0, 0.2438], ["Al", "3b", 0, 0, 0.5]], "relaxed_in": "r²SCAN", "starting_structure": "a calculated one from the Alexandria database"}, "values": {"plasma_frequency_eV": 3.74, "rms_fermi_velocity_1e5_m_per_s": 4.09, "resistivity_times_mean_free_path_1e-16_ohm_m2": 15.1, "lowest_plasma_frequency_eV": 2.99, "highest_plasma_frequency_eV": 4.06, "resistivity_times_mean_free_path_along_best_axis_1e-16_ohm_m2": 12.9, "resistivity_times_mean_free_path_along_worst_axis_1e-16_ohm_m2": 22.7}, "ground_state": {"method": "r²SCAN", "program": "dft", "energy_above_hull_meV_per_atom": 17, "magnetic_order": "none"}, "notes_on_the_results": {"notes": ["The plasma frequency is 4.06 eV in the ab plane and 2.99 along c, with a root mean square of 3.74. On their own k-mesh, these sums have 0.56 states per eV and atom at the Fermi level.", "The resistivity times λ is 12.9 × 10⁻¹⁶ Ω m² in the ab plane and 22.7 along c, with a harmonic mean of 15.1."]}, "run_times": {"this_property": ["r²SCAN single point with band energies, 2 runs (8 atoms, 392 k-points): 15 s (bands at 58 k-points) and 21 s (bands at 144 k-points) on 4 vCPUs (AMD EPYC).", "r²SCAN single point with band energies, 3 runs (8 atoms, 392 k-points): from 10 s (bands at 396 k-points) to 15 s (bands at 320 k-points) on 16 vCPUs (AMD EPYC), summing to 35 s.", "BoltzTraP2, band interpolation and Boltzmann transport, 3 runs (8 atoms, 5 bands): from 3 s (58 irreducible k-points) to 4 s (396 irreducible k-points) on 4 vCPUs (AMD EPYC), summing to 10 s.", "Together these used 12 vCPU-minutes."]}}